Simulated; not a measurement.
{"material": "amorphous As₇Ge₇S₄₃Te₄₃", "nominal_atomic_percent": {"As": 7.0, "Ge": 7.0, "S": 43.0, "Te": 43.0}, "how_its_cells_were_made": "A learned potential (a NEP) cooled 6 melts of about 100 atoms (starting temperature 1200 K) at 0.7 K/ps, under 0.3 GPa, and another, PET-MAD, annealed them. VASP, in r²SCAN+rVV10 without spin, then relaxed each glass's atoms and volume at 0 K. The melts were cooled under a load, which was chosen to bring six trial glasses near their measured densities. So fast a quench leaves more disorder than a real glass has, and the composition may really crystallise or unmix.", "cell": "Number 1 of 6. One cell's values scatter about the glass's.", "atoms_in_the_cell": {"As": 6, "Ge": 7, "S": 42, "Te": 42}, "structure": {"method": "A learned potential's quench, last relaxed in r²SCAN+rVV10 by our DFT code.", "cubic_cell_side_angstrom": 14.406, "positions_angstrom": {"As": [[9.28, 12.81, 3.89], [5.98, 2.87, 12.08], [6.73, 10.45, 3.23], [0.54, 8.23, 1.25], [1.3, 9.95, 12.62], [9.19, 9.33, 10.84]], "Ge": [[13.6, 10.23, 3.19], [5.55, 10.24, 0.41], [10.42, 9.97, 4.23], [6.39, 10.7, 9.13], [4.56, 10.1, 12.01], [12.37, 9.48, 12.13], [13.62, 12.67, 8.61]], "S": [[13.31, 7.64, 12.98], [14.4, 10.63, 8.56], [13.26, 7.13, 6.59], [12.92, 9.24, 1.3], [8.65, 0.41, 0.06], [1.11, 9.13, 3.31], [8.27, 7.16, 8.35], [9.28, 8.21, 3.57], [7.93, 2.02, 11.24], [1.9, 11.25, 0.05], [4.41, 8.66, 13.72], [13.92, 11.1, 11.91], [4.62, 10.71, 2.38], [14.16, 6.07, 5.09], [9.52, 11.08, 12.25], [5.68, 10.52, 7.03], [11.4, 9.17, 10.14], [12.46, 9.73, 5.04], [10.29, 13.56, 0.0], [9.39, 4.15, 2.59], [0.13, 14.18, 9.99], [14.32, 6.04, 1.63], [13.91, 13.17, 6.44], [5.59, 11.73, 13.14], [9.96, 7.42, 7.24], [5.79, 9.03, 10.49], [7.55, 9.76, 1.2], [8.64, 10.63, 9.05], [13.12, 5.75, 8.1], [10.7, 10.01, 13.56], [13.83, 12.45, 2.92], [11.43, 12.71, 9.16], [1.96, 2.47, 6.44], [10.43, 11.39, 2.5], [6.36, 5.1, 12.12], [2.71, 10.82, 11.02], [2.94, 8.29, 6.45], [2.67, 5.67, 14.12], [2.51, 3.58, 14.03], [9.25, 11.3, 5.6], [7.15, 12.69, 3.12], [1.19, 13.13, 14.14]], "Te": [[9.2, 3.55, 7.06], [10.29, 6.02, 12.81], [12.15, 3.25, 6.33], [11.09, 3.01, 1.08], [6.66, 1.17, 6.44], [13.89, 3.63, 12.43], [1.87, 7.92, 8.6], [10.89, 0.64, 8.74], [1.76, 12.47, 3.53], [4.41, 5.06, 8.88], [0.1, 2.03, 4.65], [2.89, 0.2, 13.22], [3.69, 6.98, 3.26], [8.07, 4.89, 13.91], [1.19, 11.41, 6.37], [2.68, 0.34, 7.28], [9.55, 6.29, 5.13], [6.03, 6.37, 1.87], [0.05, 6.58, 11.02], [1.21, 3.15, 1.85], [2.66, 1.05, 2.97], [5.53, 4.72, 6.32], [3.32, 4.68, 4.66], [4.57, 0.3, 0.98], [12.09, 1.09, 2.84], [11.43, 3.99, 11.29], [5.63, 13.15, 9.74], [7.52, 2.77, 3.22], [1.24, 5.22, 8.38], [2.73, 6.46, 11.87], [8.49, 4.88, 9.31], [10.85, 0.98, 5.33], [4.37, 2.53, 9.97], [11.75, 14.1, 12.58], [13.53, 1.64, 8.6], [5.35, 8.13, 6.72], [12.55, 5.9, 3.23], [7.51, 14.34, 12.37], [4.59, 13.94, 5.51], [5.53, 3.69, 1.46], [7.8, 13.71, 8.07], [13.41, 1.37, 14.05]]}}, "density": {"method": "The volume that VASP's r²SCAN+rVV10 gave after the learned potential's quench.", "known_error": "It was about 4% under the measured density in 32 chalcogenide glasses and films.", "g_per_cm3": 4.26}, "thermal_conductivity": {"method": "Calculated by the harmonic theory of Allen and Feldman, in r²SCAN+rVV10 without spin, by our plane-wave PAW DFT code. That relaxed the cell's atoms again at its volume, to 0.003 eV/Å, and found its force constants by perturbation theory, at 300 eV and Γ. They were interpolated to 4×4×4 wavevectors. The long-ranged forces of the Born charges are left out in this cell, where the filled and empty levels at that k-point, which may be a defect's, lie within 0.5 eV, and the levels there are smeared by 0.05 eV. A mode's diffusivity sums its couplings to the others by the heat flux, and we gave that sum's delta function a Gaussian's standard deviation of 0.42 meV, which is four spacings of the lower half of the modes. The modes have Bose–Einstein statistics, and the structure is frozen at every temperature. Anharmonicity, the long free paths of sound waves, any electrons' heat and a film's interfaces are left out.", "known_error": "It usually reads low, and it failed its check on changes. For about 35 chalcogenide glasses and films at room temperature, it gave a median of about 0.75 of the measured value, and 0.6 to 1.15 for eight in ten. Most bulk selenides read about 0.7, as did Ge₂Sb₂Te₅, the best-measured film, while one laboratory's films and two Te-rich glasses mostly read high. It followed the changes among bulk Ge–Ga–Se glasses, but among like tellurides it did worse than assuming none. Other temperatures are unchecked, and many such glasses soften or crystallise below 600 K.", "cautions": ["Some of these results are doubtful; see the notes after them."], "at_300_k_w_per_m_k": 0.133, "along_x_y_and_z_at_300_k_w_per_m_k": [0.157, 0.119, 0.123], "by_temperature_w_per_m_k": {"100 K": 0.123, "150 K": 0.129, "200 K": 0.131, "250 K": 0.132, "300 K": 0.133, "400 K": 0.134, "500 K": 0.134, "600 K": 0.134}, "notes_on_the_results": {"cautions": ["In this cell, some interpolated modes away from Γ are imaginary, and are left out."]}}, "run_times": ["r²SCAN+rVV10 relaxation, perturbation theory and Allen–Feldman sums in our DFT code (97 atoms): 808 s on 16 vCPUs (AMD EPYC)."]}